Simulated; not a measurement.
{"formula": "YbYAgS3", "space_group": "C2/m", "property": "plasma frequency and Fermi velocity", "method": {"name": "r²SCAN", "program": "The DFT code and BoltzTraP2 26.3.1", "known_error": "In our tests on 28 metals, its plasma frequencies missed the measured ones by 13% in the median and were mostly too high, most of all in the magnets Fe and FeSn, at 1.7 and 2.6 times the measured."}, "notes": ["BoltzTraP2 interpolated the bands from 614 irreducible k-points. The sums over the Fermi surface are at 300 K, without spin–orbit coupling. The plasma frequency is Drude's, unscreened. All electrons are taken to have one mean free path λ, which isn't calculated. Correlations that make electrons heavier are left out.", "The remaining notes are on the crystal's structure and ground state.", "r²SCAN binds trivalent Yb too weakly, by about 0.6 eV for each Yb atom beyond its usual error, and divalent YbCl₂ by 0.4, in our tests against measurement."], "caution": "Some of these results are doubtful; see the notes after them.", "structure": {"cell": {"a": 17.115, "b": 3.837, "c": 8.12, "beta": 103.88}, "sites": [["Ag", "4i", 0.0262, 0, 0.7152], ["Yb", "4i", 0.3672, 0, 0.928], ["Y", "4i", 0.3344, 0, 0.4082], ["S", "2a", 0, 0, 0], ["S", "2d", 0, 0.5, 0.5], ["S", "4i", 0.1705, 0, 0.3485], ["S", "4i", 0.1834, 0, 0.8406]], "relaxed_in": "r²SCAN", "starting_structure": "a calculated one from the Open Quantum Materials Database"}, "values": {"plasma_frequency_eV": 0.82, "rms_fermi_velocity_1e5_m_per_s": 1.28, "resistivity_times_mean_free_path_1e-16_ohm_m2": 216, "lowest_plasma_frequency_eV": 0.53, "highest_plasma_frequency_eV": 0.94, "resistivity_times_mean_free_path_along_best_axis_1e-16_ohm_m2": 176, "resistivity_times_mean_free_path_along_worst_axis_1e-16_ohm_m2": 385}, "ground_state": {"method": "r²SCAN", "program": "dft", "energy_above_hull_meV_per_atom": 75, "magnetic_order": "none"}, "notes_on_the_results": {"notes": ["The plasma frequency is 0.94 eV along c, 0.92 along b and 0.53 normal to the bc plane, with a root mean square of 0.82. On their own k-mesh, these sums have 0.34 states per eV and atom at the Fermi level.", "The resistivity times λ is 176 × 10⁻¹⁶ Ω m² along b, 178 along c and 385 normal to the bc plane, with a harmonic mean of 216.", "r²SCAN puts ytterbium's filled 4f states too high, so the real crystal may be a semiconductor, with no Fermi surface.", "The remaining notes are on the crystal's structure and ground state.", "r²SCAN puts ytterbium's filled 4f states too high, which often closes a gap. In that functional the crystal's electrons nearly fill whole bands, so the real one may well be a semiconductor.", "Spin–orbit coupling takes the ground state's density of states at the Fermi level from 0.41 to 0.00 per eV per atom."]}, "run_times": {"this_property": ["r²SCAN single point with band energies, 5 runs (12 atoms, 200 k-points): from 18 s (bands at 320 k-points) to 39 s (bands at 614 k-points) on 16 vCPUs (Intel Xeon), summing to 2.1 min.", "BoltzTraP2, band interpolation and Boltzmann transport, 3 runs (12 atoms, 16 bands): from 8 s (86 irreducible k-points) to 8 s (614 irreducible k-points) on 4 vCPUs (AMD EPYC), summing to 24 s.", "Together these used 35 vCPU-minutes."]}}